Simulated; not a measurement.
{"formula": "ThSbSe", "space_group": "P4/nmm", "property": "orbital make-up of the electronic states", "method": {"name": "r²SCAN+rVV10, with Löwdin's projections of the states", "program": "our DFT code", "known_error": "In our tests on 61 crystals, our DFT code and VASP agreed within 0.05 eV on a centre and 1 point on a share nine times in ten, but another choice of orbitals often changes a share by 10 to 60% of itself, and typically moves a centre by 0.1 eV, or by 0.3 for an early metal's d and 0.7 for a metal's p."}, "notes": ["Our DFT code projects the states on free atoms' orbitals, made orthogonal by Löwdin's method, and our own script averages over energy, so counts and shares are approximate.", "A shell's centre is the mean energy of the middle 80% of its filled states, over all its element's atoms, and its marks are the means around their 10% and 90% points. Its count includes its share of the bonds, so a formally empty shell has one too.", "Energies are from the Fermi level, and states are counted down to −12 eV, or −17 for Th 6d, Sb 5s, Sb 5p and Se 4p. A shell may have gaps between its marks, so its centre is a mean and needn't be a level. Weight in a distant band can pull a mark far out, and the centre too.", "Densities of states are of both spins, and are converged to about 5%, except beside narrow peaks and in dips. Those at the Fermi level are averaged over about 0.1 eV, so beside a steep edge they take in its tail.", "The rest of the states lies in shells that aren't named, such as most elements' outer s, or in no orbital, as between the atoms. Most metals' empty p shells aren't projected on, so their neighbours' counts and shares take in part of that weight.", "The d shell of Th is wide enough to take in part of the neighbours' states, so its weight in the filled states and at the Fermi level can be too high.", "The f shell of Th is empty in the free atom, so its count is mixed in from other states, and its weight in the filled states and at the Fermi level depends much on the projection.", "These states are calculated without spin–orbit coupling, which would split Sb 5p, Se 4p, Th 5f and Th 6d."], "structure": {"origin_choice": 2, "cell": {"a": 4.266, "c": 8.758}, "sites": [["Th", "2c", 0.25, 0.25, 0.2865], ["Sb", "2a", 0.75, 0.25, 0], ["Se", "2c", 0.25, 0.25, 0.6321]], "relaxed_in": "r²SCAN+rVV10", "starting_structure": "a calculated one from the Materials Project"}, "values": {"filled_shells": {"Th 6d": {"electrons_per_atom": 2.5, "centre_eV": null, "lower_mark_eV": null, "upper_mark_eV": -1.1}, "Th 5f": {"electrons_per_atom": 0.7, "centre_eV": -2.35, "lower_mark_eV": -5.0, "upper_mark_eV": -0.2}, "Sb 5s": {"electrons_per_atom": 1.6, "centre_eV": -9.97, "lower_mark_eV": -12.1, "upper_mark_eV": -4.7}, "Sb 5p": {"electrons_per_atom": 3.3, "centre_eV": -3.74, "lower_mark_eV": null, "upper_mark_eV": -1.5}, "Se 4p": {"electrons_per_atom": 4.4, "centre_eV": -4.6, "lower_mark_eV": -5.9, "upper_mark_eV": -3.2}}, "states_at_the_fermi_level_per_eV_per_atom": 0.43, "mean_states_per_eV_per_atom_in_ranges_from_the_fermi_level": {"−1.5 to 0 eV": 0.22, "−0.3 to 0 eV": 0.35, "0 to 0.3 eV": 0.51, "0 to 1.5 eV": 1.83}, "shares_at_the_fermi_level_percent": {"Th 6d": 37, "Th 5f": 35, "Sb 5p": 16, "Se 4p": 3, "Sb 5s": 2, "the rest": 6}, "states_at_the_fermi_level_per_eV_per_atom_of_its_element": {"Th 6d": 0.49, "Th 5f": 0.46, "Sb 5s": 0.03, "Sb 5p": 0.21, "Se 4p": 0.037}}, "ground_state": {"method": "r²SCAN+rVV10", "program": "our DFT code", "energy_above_hull_meV_per_atom": 26, "magnetic_order": "none"}, "notes_on_the_results": {"notes": ["Part of Th 6d lies far down, among the s bands, which pull its lower mark down to −11.0 eV, and can pull its centre too, which comes out at −4.43 eV, so neither is given as a value.", "Part of Sb 5p lies far down, among the s bands, which pull its lower mark down to −7.7 eV, so that isn't given as a value.", "Within 1.5 eV of the Fermi level the density of states, per eV and atom and averaged over about 0.1 eV, is highest (3.45) at +1.40 eV. Within 1.5 eV of the Fermi level it is lowest (0.035) at the lower end of that range."]}, "run_times": {"this_property": ["Our DFT code, r²SCAN+rVV10 single point with density of states (6 atoms, 256 k-points, 2,048-point k-mesh for the density of states): 12 s on 16 vCPUs (AMD EPYC)."]}}